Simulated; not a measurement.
{"formula": "EuMnO3", "space_group": "Pnma", "property": "relaxed structure and ground state", "method": {"name": "r²SCAN+rVV10", "program": "dft", "in_general": "The crystal is relaxed with density functional theory in a plane-wave PAW code, using r²SCAN+rVV10, with spin. That is r²SCAN, a meta-GGA functional, with the nonlocal rVV10 term for dispersion forces. DFT starts from a learned potential's guess (PET-MAD or PET-OMat) where that lies near the starting structure, and from the starting structure too where the guess goes far. A few collinear magnetic orders are tried wherever a moment survives, and the relaxation keeps the starting symmetry unless such an order lowers it. All this is at 0 K, for perfectly ordered crystals, without zero-point energy, spin–orbit coupling or a Hubbard U.", "caveats": ["r²SCAN puts Eu's filled 4f levels too high, which narrows the gap of a compound of divalent Eu or closes it, and its volume can be 5% too small. It also binds trivalent Eu too weakly, by about 0.6 eV for each Eu atom beyond its usual error, in our test against measurement.", "In our tests, without rVV10, r²SCAN made most magnetic metals' net moments too large, a few by over half. A weak moment can be several times too large, and even a large one may not be real.", "The ground state's runs didn't search the filling of the open d or f shell, so a state of lower energy, perhaps with a gap, may have been missed."]}, "notes": ["r²SCAN puts Eu's filled 4f levels too high, which narrows the gap of a compound of divalent Eu or closes it, and its volume can be 5% too small. It also binds trivalent Eu too weakly, by about 0.6 eV for each Eu atom beyond its usual error, in our test against measurement.", "In our tests, without rVV10, r²SCAN made most magnetic metals' net moments too large, a few by over half. A weak moment can be several times too large, and even a large one may not be real."], "caution": "Some of these results are doubtful; see the notes after them.", "values": {"volume_Å3_per_atom": 11.13, "density_g_per_cm3": 7.6, "formation_energy_eV_per_atom": -2.84, "cohesive_energy_eV_per_atom": 5.72, "band_gap_eV": 0.0, "magnetic_order": "ferrimagnetic", "net_spin_moment_μB_per_formula_unit": 2.85, "largest_atomic_spin_moment_μB": 6.27}, "structure": {"cell": {"a": 5.397, "b": 7.657, "c": 5.388}, "sites": [["Eu", "4c", 0.0301, 0.25, 0.4955], ["Mn", "4a", 0, 0, 0], ["O", "4c", 0.4909, 0.25, 0.5616], ["O", "8d", 0.2144, 0.532, 0.7148]], "relaxed_in": "r²SCAN+rVV10", "starting_structure": "a measured one from the Crystallography Open Database", "before_relaxation": {"space_group": "Pnma", "cell": {"a": 5.866, "b": 7.448, "c": 5.34}, "sites": [["Eu", "4c", 0.0759, 0.25, 0.4841], ["Mn", "4a", 0, 0, 0], ["O", "4c", 0.47, 0.25, 0.6], ["O", "8d", 0.1746, 0.5487, 0.7065]]}}, "measured": ["Measured at an unlisted temperature: a = 5.866 Å, b = 7.448 Å and c = 5.340 Å (Mori et al., Materials Letters 54, 238, 2002; COD 1531803). The relaxed volume is 4.6% smaller. In the measured cell, the relaxed fractional coordinates put every atom within 0.28 Å of its measured place. One Eu atom's 8 nearest O in the measured crystal lie at a mean of 2.46 Å, and in the relaxed one the same atoms lie at a mean of 2.54 Å. Either the calculation or the measurement may be at fault, since published coordinates are often much less sure than the cell."], "notes_on_the_results": {"notes": ["Relaxed EuMnO₃: space group Pnma, 20 atoms in the primitive cell, 11.13 Å³ per atom, 7.60 g/cm³", "Neighbours: Eu has 10 O at 2.40 to 3.01 Å [2 more O at 3.16 Å]. Mn has 6 O at 1.94 Å [MnO₆ octahedron]. O1 has 2 Mn at 1.94 Å (160° apart) and 4 Eu (2 at 2.40 to 2.51 and 2 at 2.93 to 3.01 Å). O2 has 2 Mn at 1.94 Å (158° apart) and 3 Eu (1 at 2.41, 1 at 2.64 and 1 at 2.65 Å). The shortest Eu–Mn distance is 3.18 Å, Eu–Eu 3.78 Å and Mn–Mn 3.81 Å.", "DFT ends in this structure both from the starting structure and from a learned potential's guess.", "Formation energy: −2.840 eV per atom, from distorted bcc Eu (space group Cmme, antiferromagnetic in r²SCAN+rVV10), antiferromagnetic δ-Mn (space group Im-3m, lower in r²SCAN+rVV10 than its usual form) and O₂ molecules.", "A moment of about 6 μB marks Eu as trivalent, or nearly so. The real trivalent ion has no moment in its ground state, since its orbital moment, which is left out here, cancels its spin. r²SCAN+rVV10 also puts its one empty majority-spin 4f level at or just above the Fermi level, which closes any real gap or makes it far too narrow.", "Magnetism: undecided, since the lowest states are too close to rank with confidence. One has a net moment of 0.4 μB per formula unit, and the results here are for another, which is ferrimagnetic, with a net moment of 2.85 μB per formula unit (μ₀M = 0.596 T). Spins are opposed in all of the Eu–Mn pairs at 3.18 Å and in all at 3.29 Å. The pairs of Mn spins that O bridges at over 140° are Mn–O–Mn at 3.81 Å (158°) and 3.83 Å (160°). The moments within atomic spheres, whose radii are about 0.4 of each atom's shortest bond and so grow with it, are Eu 6.27, Mn −3.02, O1 −0.06, O2 −0.06 μB.", "This is the lowest state found from 43 collinear starts. On the structure relaxed from parallel spins, rougher runs with fewer k-points give the states these energies in meV per Eu or Mn atom, by the share of pairs that are opposed: this order (none of Mn–Mn at 3.81 Å, none at 3.83 Å, none of Eu–Eu at 3.78 Å, none at 3.84 Å and all of Eu–Mn at 3.18 Å), −5.7; none of Mn–Mn at 3.81 Å, none at 3.83 Å, half of Eu–Eu at 3.78 Å, half at 3.84 Å and 3/4 of Eu–Mn at 3.18 Å, −2.6; none of Mn–Mn at 3.81 Å, none at 3.83 Å, all of Eu–Eu at 3.78 Å, all at 3.84 Å and half of Eu–Mn at 3.18 Å, −1.1; parallel, 0; all of Mn–Mn at 3.81 Å, all at 3.83 Å, none of Eu–Eu at 3.78 Å, none at 3.84 Å and half of Eu–Mn at 3.18 Å, +105. With the full k-points, and relaxed only where that promised a gain, this state lies 5.5 meV per Eu or Mn atom below parallel spins. Relaxing this order promised next to no gain, so its structure is the one to which the parallel start relaxed. The list leaves out further states, from −0.8 up.", "Band gap (r²SCAN+rVV10): none, so it is a metal. The density of states at the Fermi level, averaged over about 0.1 eV, is 1.09 per eV per atom. Its spin polarisation is 77%, in favour of the majority spin. It isn't a half-metal: the majority spin has a gap of 0.29 eV, but the Fermi level lies 0.06 eV above it."], "on_the_method": {"caveats": ["A moment of about 6 μB marks Eu as trivalent, or nearly so. The real trivalent ion has no moment in its ground state, since its orbital moment, which is left out here, cancels its spin. r²SCAN+rVV10 also puts its one empty majority-spin 4f level at or just above the Fermi level, which closes any real gap or makes it far too narrow."]}}, "run_times": {"this_calculation": ["r²SCAN+rVV10 single point, 2 runs (20 atoms, spin-polarised): 32 s (36 k-points) and 43 s (54 k-points) on 4 vCPUs (Intel Xeon).", "r²SCAN+rVV10 single point, 42 runs (spin-polarised): from 6 s (20 atoms, 90 k-points, light settings) to 3.7 min (20 atoms, 392 k-points) on 16 vCPUs, summing to 19 min.", "r²SCAN+rVV10 relaxation, 9 runs (20 atoms, spin-polarised): from 18 s (72 k-points, 7 steps) to 8.9 min (200 k-points, 14 steps) on 16 vCPUs, summing to 19 min.", "r²SCAN+rVV10 single point, 8 runs (20 atoms, 90 k-points, spin-polarised, light settings): 49 s to 15 min each on 16 vCPUs, summing to 51 min.", "r²SCAN+rVV10 single point with band energies, 2 runs (20 atoms, 392 k-points, spin-polarised): 22 s (bands at 22 k-points) and 3.1 min (bands at 172 k-points) on 16 vCPUs (AMD EPYC).", "Together these used 25 vCPU-hours."]}}